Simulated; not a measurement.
{"series": "Permittivity and gap: perovskite SrHfO₃ with 1 M for Hf and 1 Ta for Hf in 8 formula units, in the lowest arrangement found, stress-free", "what_changes": "M", "about": "These values are gathered from the members' own records, and the series may have further members that aren't given here. A pair of members is compared in the methods that have both. The methods disagree on it if two put it in opposite orders, each by more than any stated margin, and it's otherwise too close to tell if one is within that margin. Signs are counted likewise. A percentage is null where the mean size is within the margin. Agreement between methods doesn't show that they're right.", "quantities": [{"quantity": "1000 over the mean static permittivity", "methods_and_checks": ["DFT in VASP at 0 K, in small ordered cells, from structures that the learned potential PET-MAD proposed. Each functional has its own relaxations. A ferroelectric cell's permittivity is that of one frozen domain. So a dopant or strain that makes it more polar can lower it here, and yet raise it at room temperature, by bringing the Curie point nearer. No such permittivity has a check against measurements. Of the checks against measurements that bear on such cells, r²SCAN+rVV10 passed 2 and missed 1, as the members' records say. It missed the check of changes with doping and alloying. A doped cell is one arrangement in one shape of cell, either of which can decide the sign of a change."], "members": [{"member": "Al", "note": "As the cell repeats, its added Ta and Al atoms form endless rows of sites under 4 Å apart.", "r²SCAN+rVV10": 30.2, "PBEsol": 25.9, "LDA": 27.3}, {"member": "Ga", "note": "As the cell repeats, its added Ta and Ga atoms form endless rows of sites under 4 Å apart.", "r²SCAN+rVV10": 32.3, "PBEsol": 30.2, "LDA": 32.6}, {"member": "In", "note": "As the cell repeats, its added Ta and In atoms form endless rows of sites under 4 Å apart.", "r²SCAN+rVV10": 34.7, "PBEsol": 31.7, "LDA": 34.7}, {"member": "Sc", "note": "As the cell repeats, its added Ta and Sc atoms form endless rows of sites under 4 Å apart.", "r²SCAN+rVV10": 33.4, "PBEsol": 30.6, "LDA": 33.4}, {"member": "Y", "note": "As the cell repeats, its added Ta and Y atoms form endless rows of sites under 4 Å apart.", "r²SCAN+rVV10": 30.4, "PBEsol": 27.5, "LDA": 30.5}], "agreement": {"margin": 0.5, "all methods": {"on_each_member's_sign": {"agree": 5, "disagree": 0}, "on_each_pair's_order": {"agree": 8, "disagree": 0, "too_close_to_tell": 2}}, "PBEsol against r²SCAN+rVV10": {"on_each_member's_sign": {"agree": 5, "disagree": 0}, "on_each_pair's_order": {"agree": 8, "disagree": 0, "too_close_to_tell": 2}, "mean_difference": -3.02, "mean_absolute_difference_as_percent_of_the_mean_size": 9.4, "mean_absolute_difference_in_changes_between_members_as_percent_of_their_mean_size": 38.3}, "LDA against r²SCAN+rVV10": {"on_each_member's_sign": {"agree": 5, "disagree": 0}, "on_each_pair's_order": {"agree": 9, "disagree": 0, "too_close_to_tell": 1}, "mean_difference": -0.5, "mean_absolute_difference_as_percent_of_the_mean_size": 2.0, "mean_absolute_difference_in_changes_between_members_as_percent_of_their_mean_size": 54.2}}}, {"quantity": "the permittivity between fields of ±1 MV/cm along the most polarisable axis", "methods_and_checks": ["DFT in VASP at 0 K, in small ordered cells, from structures that the learned potential PET-MAD proposed. Each functional has its own relaxations. For such cells it has no check against measurements. A doped cell is one arrangement in one shape of cell, either of which can decide the sign of a change."], "members": [{"member": "Al", "note": "As the cell repeats, its added Ta and Al atoms form endless rows of sites under 4 Å apart.", "r²SCAN+rVV10": 35.7, "PBEsol": 40.7, "LDA": 37.9}, {"member": "Ga", "note": "As the cell repeats, its added Ta and Ga atoms form endless rows of sites under 4 Å apart.", "r²SCAN+rVV10": 32.5, "PBEsol": 35.5, "LDA": 32.5}, {"member": "In", "note": "As the cell repeats, its added Ta and In atoms form endless rows of sites under 4 Å apart.", "r²SCAN+rVV10": 30.4, "PBEsol": 34.0, "LDA": 31.1}, {"member": "Sc", "note": "As the cell repeats, its added Ta and Sc atoms form endless rows of sites under 4 Å apart.", "r²SCAN+rVV10": 30.8, "PBEsol": 33.3, "LDA": 30.3}, {"member": "Y", "note": "As the cell repeats, its added Ta and Y atoms form endless rows of sites under 4 Å apart.", "r²SCAN+rVV10": 36.3, "PBEsol": 40.9, "LDA": 36.8}], "agreement": {"margin": 1.1, "all methods": {"on_each_member's_sign": {"agree": 5, "disagree": 0}, "on_each_pair's_order": {"agree": 8, "disagree": 0, "too_close_to_tell": 2}}, "PBEsol against r²SCAN+rVV10": {"on_each_member's_sign": {"agree": 5, "disagree": 0}, "on_each_pair's_order": {"agree": 8, "disagree": 0, "too_close_to_tell": 2}, "mean_difference": 3.74, "mean_absolute_difference_as_percent_of_the_mean_size": 11.3, "mean_absolute_difference_in_changes_between_members_as_percent_of_their_mean_size": 39.5}, "LDA against r²SCAN+rVV10": {"on_each_member's_sign": {"agree": 5, "disagree": 0}, "on_each_pair's_order": {"agree": 8, "disagree": 0, "too_close_to_tell": 2}, "mean_difference": 0.58, "mean_absolute_difference_as_percent_of_the_mean_size": 2.4, "mean_absolute_difference_in_changes_between_members_as_percent_of_their_mean_size": 36.5}}}, {"quantity": "the gap, in eV", "methods_and_checks": ["DFT in VASP at 0 K, in small ordered cells, from structures that the learned potential PET-MAD proposed. Each functional has its own relaxations, but for the hybrids and any G₀W₀, which are on the r²SCAN+rVV10 structures. Of the checks against measurements that bear on such cells, HSE06 passed 1 and missed none, as the members' records say. A doped cell is one arrangement in one shape of cell, either of which can decide the sign of a change."], "members": [{"member": "Al", "note": "As the cell repeats, its added Ta and Al atoms form endless rows of sites under 4 Å apart.", "r²SCAN+rVV10": 3.91, "PBEsol": 3.43, "LDA": 3.44, "HSE06": 4.97, "dielectric-dependent hybrid": 5.49}, {"member": "Ga", "note": "As the cell repeats, its added Ta and Ga atoms form endless rows of sites under 4 Å apart.", "r²SCAN+rVV10": 4.0, "PBEsol": 3.54, "LDA": 3.54, "HSE06": 5.06, "dielectric-dependent hybrid": 5.57}, {"member": "In", "note": "As the cell repeats, its added Ta and In atoms form endless rows of sites under 4 Å apart.", "r²SCAN+rVV10": 3.78, "PBEsol": 3.31, "LDA": 3.23, "HSE06": 4.82, "dielectric-dependent hybrid": 5.35}, {"member": "Sc", "note": "As the cell repeats, its added Ta and Sc atoms form endless rows of sites under 4 Å apart.", "r²SCAN+rVV10": 4.01, "PBEsol": 3.49, "LDA": 3.44, "HSE06": 5.1, "dielectric-dependent hybrid": 5.59}, {"member": "Y", "note": "As the cell repeats, its added Ta and Y atoms form endless rows of sites under 4 Å apart.", "r²SCAN+rVV10": 3.82, "PBEsol": 3.31, "LDA": 3.24, "HSE06": 4.92, "dielectric-dependent hybrid": 5.44}], "agreement": {"margin": 0.02, "all methods": {"on_each_member's_sign": {"agree": 5, "disagree": 0}, "on_each_pair's_order": {"agree": 7, "disagree": 1, "too_close_to_tell": 2}}, "PBEsol against r²SCAN+rVV10": {"on_each_member's_sign": {"agree": 5, "disagree": 0}, "on_each_pair's_order": {"agree": 8, "disagree": 0, "too_close_to_tell": 2}, "mean_difference": -0.488, "mean_absolute_difference_as_percent_of_the_mean_size": 12.5, "mean_absolute_difference_in_changes_between_members_as_percent_of_their_mean_size": 25.0}, "LDA against r²SCAN+rVV10": {"on_each_member's_sign": {"agree": 5, "disagree": 0}, "on_each_pair's_order": {"agree": 7, "disagree": 0, "too_close_to_tell": 3}, "mean_difference": -0.526, "mean_absolute_difference_as_percent_of_the_mean_size": 13.5, "mean_absolute_difference_in_changes_between_members_as_percent_of_their_mean_size": 53.1}, "HSE06 against r²SCAN+rVV10": {"on_each_member's_sign": {"agree": 5, "disagree": 0}, "on_each_pair's_order": {"agree": 9, "disagree": 0, "too_close_to_tell": 1}, "mean_difference": 1.07, "mean_absolute_difference_as_percent_of_the_mean_size": 27.4, "mean_absolute_difference_in_changes_between_members_as_percent_of_their_mean_size": 23.4}, "dielectric-dependent hybrid against r²SCAN+rVV10": {"on_each_member's_sign": {"agree": 5, "disagree": 0}, "on_each_pair's_order": {"agree": 9, "disagree": 0, "too_close_to_tell": 1}, "mean_difference": 1.58, "mean_absolute_difference_as_percent_of_the_mean_size": 40.6, "mean_absolute_difference_in_changes_between_members_as_percent_of_their_mean_size": 17.2}}}]}